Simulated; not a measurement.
{"formula": "Ca2PdPt4Si3", "space_group": "P-4m2", "property": "orbital make-up of the electronic states", "method": {"name": "r²SCAN, with Löwdin's projections of the states", "program": "our DFT code", "known_error": "In our tests on 61 crystals, our DFT code and VASP agreed within 0.05 eV on a centre and 1 point on a share nine times in ten, but another choice of orbitals often changes a share by 10 to 60% of itself, and typically moves a centre by 0.1 eV, or by 0.3 for an early metal's d and 0.7 for a metal's p."}, "notes": ["Our DFT code projects the states on free atoms' orbitals, made orthogonal by Löwdin's method, and our own script averages over energy, so counts and shares are approximate.", "A shell's centre is the mean energy of the middle 80% of its filled states, over all its element's atoms, and its marks are the means around their 10% and 90% points. Its count includes its share of the bonds, so a formally empty shell has one too.", "Energies are from the Fermi level, and states are counted down to −12 eV, or −17 for Si 3p. A shell may have gaps between its marks, so its centre is a mean and needn't be a level. Weight in a distant band can pull a mark far out, and the centre too.", "Densities of states are of both spins, and are converged to about 5%, except beside narrow peaks and in dips. Those at the Fermi level are averaged over about 0.1 eV, so beside a steep edge they take in its tail.", "The rest of the states lies in shells that aren't named, such as most elements' outer s, or in no orbital, as between the atoms. Most metals' empty p shells aren't projected on, so their neighbours' counts and shares take in part of that weight.", "The empty d shell of Ca is projected on for the shares, and not for the counts.", "The d shell of Ca is wide enough to take in part of the neighbours' states, so its weight at the Fermi level can be too high.", "These states are calculated without spin–orbit coupling, which would split Pt 5d."], "structure": {"cell": {"a": 4.086, "c": 10.593}, "sites": [["Ca", "2g", 0, 0.5, 0.2438], ["Pd", "1a", 0, 0, 0], ["Pt", "1c", 0.5, 0.5, 0.5], ["Pt", "1d", 0, 0, 0.5], ["Pt", "2g", 0, 0.5, 0.8459], ["Si", "1b", 0.5, 0.5, 0], ["Si", "2g", 0, 0.5, 0.629]], "relaxed_in": "r²SCAN", "starting_structure": "a calculated one from the Alexandria database"}, "values": {"filled_shells": {"Pd 4d": {"electrons_per_atom": 9.4, "centre_eV": -2.99, "lower_mark_eV": -5.1, "upper_mark_eV": -1.1}, "Pt 5d": {"electrons_per_atom": 9.1, "centre_eV": -4.14, "lower_mark_eV": -6.2, "upper_mark_eV": -1.9}, "Si 3p": {"electrons_per_atom": 3.0, "centre_eV": -4.19, "lower_mark_eV": -6.7, "upper_mark_eV": -0.7}}, "states_at_the_fermi_level_per_eV_per_atom": 0.55, "mean_states_per_eV_per_atom_in_ranges_from_the_fermi_level": {"−1.5 to 0 eV": 0.44, "−0.3 to 0 eV": 0.49, "0 to 0.3 eV": 0.5, "0 to 1.5 eV": 0.43}, "shares_at_the_fermi_level_percent": {"Pt 5d": 35, "Si 3p": 31, "Ca 3d": 10, "Pd 4d": 7, "the rest": 16}, "states_at_the_fermi_level_per_eV_per_atom_of_its_element": {"Ca 3d": 0.29, "Pd 4d": 0.41, "Pt 5d": 0.48, "Si 3p": 0.56}}, "ground_state": {"method": "r²SCAN", "program": "our DFT code", "energy_above_hull_meV_per_atom": 93, "magnetic_order": "none"}, "notes_on_the_results": {"notes": ["Within 1.5 eV of the Fermi level the density of states, per eV and atom and averaged over about 0.1 eV, is highest (0.60) at the lower end of that range. Within 1.5 eV of the Fermi level it is lowest (0.30) at −1.05 eV."]}, "run_times": {"this_property": ["Our DFT code, r²SCAN single point with density of states, 2 runs (10 atoms, 324 k-points, 1,792-point k-mesh for the density of states): 41 to 64 s each on 16 vCPUs (Intel Xeon).", "Of these, the runs added for the analysis of the shells (methods run: r²SCAN) used 17 vCPU-minutes.", "Of these, the runs added for the analysis of the Fermi level (methods run: r²SCAN) used 11 vCPU-minutes.", "A calculation may also rest on runs that weren't added for it."]}}